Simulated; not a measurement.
{"formula": "Ca8Ga2Sn", "space_group": "C2/m", "property": "magnetic moments under pressure", "method": {"name": "r²SCAN, from cells of slightly less and more volume with the shape and atoms relaxed, at 0 K", "program": "dft", "known_error": "In our tests of r²SCAN on three strongly magnetic metals, the net moment's fall with pressure was within 12% of the measured one in two of them, but three times too small in YFe₂, and in 29 crystals whose d ln m/d ln V was 1 or more, another meta-GGA found no magnetic order in half, and typically differed by a factor of two in the rest."}, "notes": ["The values leave out spin–orbit coupling."], "caution": "The crystal's structure or ground state is in some doubt; see the notes after the results.", "values": {"log_moment_slope_with_log_volume": 1.24, "hydrostatic_bulk_modulus_GPa": 26.5}, "structure": {"cell": {"a": 18.641, "b": 5.278, "c": 7.552, "beta": 111}, "sites": [["Ca", "4i", 0.0983, 0, 0.4562], ["Ca", "4i", 0.1721, 0, 0.9591], ["Ca", "4i", 0.3, 0, 0.6926], ["Ca", "4i", 0.4702, 0, 0.2192], ["Ga", "4i", 0.3204, 0, 0.3091], ["Sn", "2a", 0, 0, 0]], "relaxed_in": "r²SCAN", "starting_structure": "a calculated one from the Alexandria database"}, "ground_state": {"method": "r²SCAN", "program": "dft", "energy_above_hull_meV_per_atom": 30, "magnetic_order": "ferromagnetic", "kind_of_order_is_decided_in_this_method": false}, "notes_on_the_results": {"notes": ["With 2% less and more volume (steps of 0.02 in ln V), and the shape and atoms relaxed, in the same magnetic order, the pressure changes by +0.55 and −0.51 GPa, which is a bulk modulus of 26.5 GPa. Each 1% of volume changes a by 0.47%, b by 0.22% and c by 0.19%, and the angles too.", "The integral of the spin density's size, which is 0.20 μB per atom, changes by −2.75% when squeezed and by +2.20% when stretched, so d ln m/d ln V is 1.24. The net moment changes by −0.025 and +0.019 μB per formula unit.", "The remaining notes are on the crystal's structure and ground state.", "The magnetic order is undecided, since a rougher run with opposed spins, which are slight within the atomic spheres, ended near or below parallel spins and wasn't followed up. DFT often gives a metal weak moments that the real one lacks, so this one's may not be real."]}, "run_times": {"this_property": ["r²SCAN relaxation in a fixed cell, 7 runs (11 atoms, 315 k-points, spin-polarised): from 31 s (1 step) to 2.3 min (3 steps) on 16 vCPUs, summing to 9.0 min."]}}